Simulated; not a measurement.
{"formula": "HgCdAsBr", "space_group": "Pmma", "property": "spin–orbit splittings at the band edges", "method": {"name": "r²SCAN with spin–orbit coupling", "program": "dft", "known_error": "In our tests on 11 semiconductors with no atom heavier than tellurium, r²SCAN's split-off energies were typically 5% under the measured ones (in Carrier and Wei, arXiv:cond-mat/0403409), while its gaps are usually too narrow, and its spin splittings have had only one test against measurement (Sakano et al., arXiv:1205.3005)."}, "notes": ["The bands, and so the gap, were made self-consistent with spin–orbit coupling, with no atom moved.", "The crystal has an inversion, which with time reversal keeps every level twofold, so no band's spins are split.", "Coordinates of k are in the reciprocal axes of the conventional cell.", "The remaining notes are on the crystal's structure and ground state.", "The gap in r²SCAN+rVV10 is typically 20 to 30% too narrow, by our tests."], "values": {"r²SCAN_gap_without_the_coupling_eV": 1.57, "r²SCAN_gap_with_the_coupling_eV": 1.57, "valence_top_at": "near k = (0.25, 0, 0)", "conduction_bottom_at": "Γ", "valence_spin_splitting_meV": 0, "valence_spin_splitting_coefficient_α_eV_Å": 0, "conduction_spin_splitting_meV": 0, "conduction_spin_splitting_coefficient_α_eV_Å": 0}, "structure": {"cell": {"a": 10.923, "b": 4.72, "c": 9.442}, "sites": [["Hg", "2a", 0, 0, 0], ["Hg", "2e", 0.25, 0, 0.2679], ["Cd", "4j", 0.0747, 0.5, 0.7146], ["As", "4i", 0.0215, 0, 0.2652], ["Br", "2f", 0.25, 0.5, 0.5108], ["Br", "2f", 0.25, 0.5, 0.9325]], "relaxed_in": "r²SCAN+rVV10", "starting_structure": "a calculated one from the Materials Project"}, "ground_state": {"method": "r²SCAN+rVV10", "program": "dft", "energy_above_hull_meV_per_atom": 27, "magnetic_order": "none"}, "notes_on_the_results": {"notes": ["Without the coupling, neither edge is a threefold level that lies clear of the other bands, so no split-off energy is given."]}, "run_times": {"this_property": ["r²SCAN single point, 2 runs (16 atoms): 15 s (24 k-points) and 33 s (84 k-points) on 4 vCPUs (AMD EPYC).", "r²SCAN single point with band energies (16 atoms, 24 k-points, bands at 59 k-points): 18 s on 16 vCPUs (AMD EPYC).", "r²SCAN single point with band energies (16 atoms, 24 k-points, bands at 15 k-points): 23 s on 4 vCPUs (AMD EPYC).", "r²SCAN+SOC single point with band energies (16 atoms, 24 k-points, with a search for the band edges over many further k-points): 26 s on 16 vCPUs (AMD EPYC).", "Together these used 16 vCPU-minutes."]}}